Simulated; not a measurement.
{"formula": "KNaAs2O6", "space_group": "C2/c", "property": "electric field gradients and quadrupole couplings", "method": {"name": "r²SCAN", "program": "dft", "known_error": "In our tests on 74 crystals, 83 quadrupole couplings of various elements lay typically 10% from the measured ones, and within 25% four times in five, though small ones can be far off."}, "notes": ["The gradients are for atoms at rest. Vzz is the tensor's principal value of largest size. A coupling is the size of eQVzz/h, for the isotope's tabulated quadrupole moment Q (Stone, IAEA, INDC(NDS)-0833, 2021). A site's number counts its element's sites in the structure's order.", "The remaining notes are on the crystal's structure and ground state.", "The gap in r²SCAN is typically 20 to 30% too narrow, by our tests."], "structure": {"cell": {"a": 10.882, "b": 11.253, "c": 4.894, "beta": 93.63}, "sites": [["K", "4e", 0, 0.107, 0.25], ["Na", "4e", 0, 0.7048, 0.25], ["As", "8f", 0.2183, 0.4116, 0.2562], ["O", "8f", 0.1252, 0.3049, 0.1557], ["O", "8f", 0.1314, 0.1028, 0.7385], ["O", "8f", 0.1733, 0.4528, 0.5868]], "relaxed_in": "r²SCAN", "starting_structure": "a calculated one from the Alexandria database"}, "values": {"sites": {"K": {"Vzz_1e21_V_per_m2": 1.2, "asymmetry": 0.49, "isotope": "39K", "quadrupole_coupling_size_MHz": 1.75, "highest_NQR_line_MHz": 0.909}, "Na": {"Vzz_1e21_V_per_m2": -1.84, "asymmetry": 0.2, "isotope": "23Na", "quadrupole_coupling_size_MHz": 4.64, "highest_NQR_line_MHz": 2.33}, "As": {"Vzz_1e21_V_per_m2": -19.7, "asymmetry": 0.53, "Vzz_axis": "at 27° to its shortest bond (to O)", "isotope": "75As", "quadrupole_coupling_size_MHz": 148, "highest_NQR_line_MHz": 77.4}, "O1": {"Vzz_1e21_V_per_m2": 14.4, "asymmetry": 0.23, "isotope": "17O", "quadrupole_coupling_size_MHz": 8.94, "highest_NQR_line_MHz": 2.65}, "O2": {"Vzz_1e21_V_per_m2": 14.4, "asymmetry": 0.14, "isotope": "17O", "quadrupole_coupling_size_MHz": 8.89, "highest_NQR_line_MHz": 2.66}, "O3": {"Vzz_1e21_V_per_m2": 13.3, "asymmetry": 0.8, "isotope": "17O", "quadrupole_coupling_size_MHz": 8.24, "highest_NQR_line_MHz": 2.25}}}, "ground_state": {"method": "r²SCAN", "program": "dft", "energy_above_hull_meV_per_atom": 29, "magnetic_order": "none"}, "notes_on_the_results": {"notes": ["By Löwdin's projections, As's p orbital along the axis of Vzz holds 0.66 electrons, and the two across it 0.67 each on average. These counts move charge from anions to cations, so they compare only between sites with like neighbours, and to about 0.03 electron. In our tests an imbalance of under 0.2 electron followed the gradient poorly."]}, "run_times": {"this_property": ["r²SCAN single point with electric field gradients (20 atoms, 128 k-points): 10 s on 16 vCPUs (Intel Xeon).", "r²SCAN single point (20 atoms, 128 k-points): 25 s on 16 vCPUs (Intel Xeon).", "Together these used 9.3 vCPU-minutes."]}}